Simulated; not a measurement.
{"formula": "BaZrF6", "space_group": "Cmme", "property": "point defect", "of": {"defect": "Al on Zr's site"}, "method": {"name": "r²SCAN supercell at one k-point, searched from several starting structures in PBEsol, corrected for its size, and set against HSE06's band edges", "program": "VASP 6.6.1, with our DFT code for the band edges and the permittivity, and pydefect 0.10.1 for the correction", "known_error": "Twenty-four acceptors' levels were 0.26 eV from measured ones on average, and mostly too deep; formation energies were 0.5 eV off for Schottky and Frenkel pairs, nearly all in halides, and a like calculation of neutral oxygen vacancies was 0.8 eV off."}, "notes": ["Charges from +3 to −1 were calculated, in a supercell of 96 atoms whose images lie 10.9 Å apart. There, at one mean-value k-point, away from Γ, VASP relaxed 21 defect structures with PBEsol, and then, with r²SCAN, the best at each charge that the defect held. A relaxation stops, often at its first step in the second functional, once it is predicted to gain under 4 meV more in the first or 8 meV in the second, and that gain is counted. One that runs out of steps may have up to 50 meV left. The size correction (after Kumagai and Oba) uses a static permittivity of 8.8 to 13.8 by axis.", "Only the nearest neighbours are listed, so longer bonds may be left out.", "The remaining notes are on the crystal's structure and ground state.", "A real form can lie above another if it is made at high pressure or temperature. DFT can also misrank two forms, as r²SCAN puts rutile above anatase, and hcp Co above bcc.", "The gap of a halide in r²SCAN is typically 25 to 35% too narrow, by our tests."], "caution": "Some of these results are doubtful; see the notes after them.", "structure": {"cell": {"a": 7.626, "b": 11.514, "c": 5.464}, "sites": [["Ba", "4g", 0, 0.25, 0.4377], ["Zr", "4a", 0.25, 0, 0], ["F", "8m", 0, 0.0658, 0.1586], ["F", "16o", 0.1924, 0.1265, 0.7518]], "relaxed_in": "r²SCAN", "starting_structure": "a measured one from the Crystallography Open Database"}, "values": {"stable_charges": null, "transition_levels": null, "formation_energy_with_fermi_level_at_valence_band_top_eV": null, "formation_energy_with_fermi_level_in_mid_gap_eV": null}, "ground_state": {"method": "r²SCAN", "program": "our DFT code", "energy_above_hull_meV_per_atom": 9, "magnetic_order": "none"}, "notes_on_the_results": {"notes": ["The band edges are HSE06's, by our DFT code, 8.7 eV apart. Aligned by the mean electrostatic potential, HSE06's valence-band top lies 1.04 eV below r²SCAN's, and its conduction-band bottom 0.49 eV above r²SCAN's, whose gap is 7.18 eV with the supercell's settings. Unless it is said below, a deep level stays put while those edges move, so its depth changes by that edge's shift.", "The defect's levels aren't settled, since at a charge of 0 a run didn't finish or didn't settle.", "The study goes on without counting those runs of the defect, so none of the numbers below is settled. As the Fermi level rises through the gap, the defect's charge goes from 0 to −1. (0/−1) lies 3.20 eV above the valence-band top and 5.52 eV below the conduction-band bottom: its hole traps itself on a single F (one with 2 Ba and 1 Zr neighbours). That comes from the closed shell's own orbital, counted from the band edge, which avoids the self-interaction that spreads such a carrier. This level moves with that edge, so HSE06's shift is no part of its depth. A missing state could only deepen the acceptor level.", "At a charge of −1, it has 6 F at 1.80 to 1.88 Å, where Zr had 8 F at 2.04 to 2.23 Å (of which 2 F are now 3.31 Å away), and lies 0.3 Å off the site, and 2 F atoms have moved 1.2 Å away from the defect's site. At a charge of 0 the defect has the trapped hole. 90% of its orbital is on one F. The F's bond to Zr, of 2.04 Å, lengthens by 1.21 Å, and its 2 bonds to Ba, of 2.67 to 3.27 Å, change by between −0.43 and +0.38 Å. The F moves 1.06 Å relative to those neighbours.", "Formation energy, not settled: 0.20 eV with the Fermi level in mid-gap (1.36 eV at the valence-band top and −4.16 eV at the conduction-band bottom), under the conditions of growth that favour the defect most, with chemical potentials, counted from the elements at 0 K, of −12.21 eV for Al and −15.89 eV for Zr, in equilibrium with F₂ gas at 1000 K and 1 bar, solid Ba₂ZrF₈ from the Materials Project and solid AlF₃ from the Materials Project. Where the energy is below zero, the defect would form until it had moved the Fermi level.", "At a charge of 0 the defect can capture an electron from the conduction-band bottom, which frees 5.52 eV. Its luminescence isn't settled, since its levels aren't, so these numbers are only for information. The atoms then move, by 9.7 amu^½ Å in mass-weighted distance, and give 3.15 eV to phonons, so the emission peaks at 2.37 eV. Of that relaxation, 0.57 eV is the correction for the cell's size, mostly for the ions' polarisation beyond it. The motion and its forces are only those within the cell. By the forces that set off that motion, the phonons' mean energy is 27 meV, and so the Huang–Rhys factor is 116. That makes the band 0.69 eV wide at half its height in the cold, and 0.99 eV at 300 K. The two states' parabolas cross 0.45 eV up, which is the classical barrier to capture without light. Any error in HSE06's gap passes into these energies.", "At a charge of +2, r²SCAN's own state would be stable. It is left out, since this method can't put a further hole's energy on the same footing as the trapped first one's, so the defect may well turn positive.", "These further numbers aren't settled. States at a charge of +3, +2 and +1 aren't counted, since this method can't put a further, loosely held hole on the same footing as the trapped first one. If they are counted, then by r²SCAN's own states, at +3, +2, +1 and −1, without the trapped one, (+3/+2) lies 0.43 eV above the valence-band top, (+2/+1) lies 0.77 eV above the valence-band top and (+1/−1) lies 1.60 eV above the valence-band top.", "The remaining notes are on the crystal's structure and ground state.", "The crystal lies 9 meV per atom above another structure of this formula, a measured one (COD 2106543) in space group P2_1/c."]}, "run_times": {"this_property": ["Our DFT code, r²SCAN single point (16 atoms, 48 k-points): 11 s on 4 vCPUs (AMD EPYC).", "Our DFT code, HSE06 single point with band energies (16 atoms, 36 k-points, bands at 3 k-points): 67 s on 16 vCPUs (AMD EPYC).", "Our DFT code, r²SCAN single point with band energies (16 atoms, 90 k-points, bands at 4 k-points): 16 s on 4 vCPUs (AMD EPYC).", "Our DFT code, r²SCAN DFPT Γ-point phonons, permittivity and Born charges with their ground state (16 atoms, 48 k-points, further k-points of its own for the field's response): 29 s on 16 vCPUs (AMD EPYC).", "pydefect, finite-size charge corrections, 31 runs: 2 to 3 s each on 4 vCPUs, summing to 71 s.", "Its runs, timed or not, include those on the perfect crystal, and any on an element, but not those behind its hull of competing phases."]}}